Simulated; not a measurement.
{"material": "amorphous Zn₆₇Ga₂₆In₇ oxide", "family": "amorphous oxide semiconductors", "design": {"base": "Zn", "second": "In", "second_percent": 7, "third": "Ga", "third_percent": 26, "fourth": null, "fourth_percent": 0}, "nominal_atomic_percent": {"Ga": 12.01, "In": 3.23, "O": 53.81, "Zn": 30.95}, "method": "The learned potential PET-MAD-S 1.6 cooled 6 melts of about 102 atoms (starting temperature 3000 to 3400 K) at 66 to 75 K/ps, with its pressure corrected to DFT's, to 45% of their starting temperature, and then to 300 K in a few ps. r²SCAN+rVV10 then relaxed each glass's atoms and volume at 0 K. Springs kept the hot anions from pairing. So fast a quench leaves more disorder than a real glass has, and the composition may really crystallise or unmix. VASP then calculated the cells in r²SCAN+rVV10 at one k-point, without spin. A cell counts as relaxed if no force is over 0.15 eV/Å. A learned potential proposes how the ions follow a strain or a field, and directions in which it slides are pinned. That can leave one cell's modulus a fifth too high. The moduli are Voigt's averages, an upper bound. Neighbours are counted within 1.32 times the cation's usual distance to its three nearest anions, and their means are over the cations. The mean bond length averages each kind of bond's median. The formation energy is from the elements' crystals and molecules, whose runs had their own cutoff and k-meshes, with no correction. The electrons' responses are plain r²SCAN's. ε∞ is from our DFT code, by perturbation theory on a 3×3×3 mesh, with the cells as VASP had relaxed them. The ions' part of κ is VASP's, with Born charges from a finite field at one k-point. The spectrum is VASP's, of independent electrons on a 3×3×3 mesh, with the empty bands raised by HSE06's shift. Tauc's line is fitted where α is 30,000 to 200,000 per cm, and no gap is given where it ends well below the cells' lowest transitions. The index is at 633 nm, from our DFT code's ε∞, with that spectrum's dispersion.", "check_against_measurements": {"summary": "Against measurements on dense films and bulk glasses of oxides and oxynitrides, this method's mean error, and its root-mean-square error in a change, were: density 1% low and 5% (45 cases); Young's modulus 18% low and 21% (29 cases); index 1% high and 3% (34 cases); dielectric constant κ 3% low and 37% (76 cases); Tauc gap 13% low and 23% (31 cases, and 1 with no value). Over amorphous materials of all sorts, they were 1% high and 2% for 50 bond lengths, and 1% high and 13% for 53 coordination numbers. No formation energy or thermal conductivity was compared. Those cases had ε∞ from VASP's finite field at one k-point, so the index and κ with our DFT code's ε∞ haven't been compared with measurements.", "properties": {"density": {"bar": "met", "least_change_taken_as_resolved": "12%"}, "Young's modulus": {"bar": "missed, with an error in a change of 21% (23% among films), against a bar of 11% and 64% for predicting no change", "least_change_taken_as_resolved": "26%"}, "refractive index": {"bar": "missed, with an error in a change of 4.1% among films, against a bar of 3.5% and 19% for predicting no change", "least_change_taken_as_resolved": "7%"}, "dielectric constant κ": {"bar": "missed, with an error in a change of 37% (45% among films), against a bar of 15% and 90% for predicting no change", "least_change_taken_as_resolved": "57%"}, "mean bond length": {"bar": "missed, with an error in a change of 2.7% among films, against a bar of 2% and 22% for predicting no change", "least_change_taken_as_resolved": "4%"}, "mean coordination number": {"bar": "missed, with an error in a change of 13% (15% among films), against a bar of 10% and 69% for predicting no change", "least_change_taken_as_resolved": "17%"}}}, "density_g_per_cm3": {"mean": 5.467, "standard_error": 0.058, "cells": 6}, "youngs_modulus_gpa": {"mean": 87.867, "standard_error": 5.14, "cells": 6}, "refractive_index": {"mean": 2.052, "standard_error": 0.015, "cells": 4}, "static_dielectric_constant": {"mean": 12.448, "standard_error": 0.291, "cells": 4}, "mean_coordination": {"mean": 4.282, "standard_error": 0.035, "cells": 6}, "mean_bond_length_angstrom": {"mean": 1.97, "standard_error": 0.003, "cells": 6}, "formation_energy_ev_per_atom": {"mean": -1.682, "standard_error": 0.008, "cells": 6}, "reuss_lower_bound_on_youngs_modulus_gpa": 75.457, "neighbours": {"Ga": {"O": {"number": 4.243, "median_distance_angstrom": 1.869}}, "In": {"O": {"number": 5.35, "median_distance_angstrom": 2.148}}, "O": {"Ga": {"number": 0.949, "median_distance_angstrom": 1.869}, "In": {"number": 0.323, "median_distance_angstrom": 2.148}, "Zn": {"number": 2.402, "median_distance_angstrom": 1.986}}, "Zn": {"O": {"number": 4.184, "median_distance_angstrom": 1.986}}}, "notes_on_the_results": {"remarks": ["HSE06's highest filled and lowest empty levels at Γ, which may be a defect's, lie 2.73, 2.31, 2.52, 2.48 eV apart in the cells. It puts the six levels on each side of the gap 1.27 eV further apart, on average, than r²SCAN does.", "No Tauc gap is given, since the fitted line ends below the cells' lowest transitions.", "The cells' own indices are 2.044, 2.079, 2.072, 2.012, and those cells' mean density is 5.480 g/cm³."]}, "run_times": ["r²SCAN response to a field in our DFT code, 4 runs (97 to 104 atoms): 29 to 43 s each on one H100."]}